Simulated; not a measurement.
{"formula": "ZnSnO3", "space_group": "R-3", "property": "band gap under pressure", "method": {"name": "r²SCAN, from cells of slightly less and more volume with the shape and atoms relaxed, at 0 K", "program": "dft", "known_error": "In our tests of r²SCAN on nine mostly stiff crystals without moments, the gap's dE/d ln V was on average 1.0 eV from the measured one and its dE/dP 7 meV per GPa, though a soft crystal's error per GPa can be many times that."}, "notes": ["The slopes leave out spin–orbit coupling, which can change them.", "The remaining notes are on the crystal's structure and ground state.", "A real form can lie above another if it is made at high pressure or temperature. DFT can also misrank two forms, as r²SCAN puts rutile above anatase, and hcp Co above bcc.", "The gap of an oxide of Zn, Cd, In or tetravalent Sn in r²SCAN is often half the real one."], "caution": "The crystal's structure or ground state is in some doubt; see the notes after the results.", "structure": {"cell": {"a": 5.299, "c": 14.06}, "sites": [["Zn", "6c", 0, 0, 0.1352], ["Sn", "6c", 0, 0, 0.3503], ["O", "18f", 0.0074, 0.3061, 0.2519]], "relaxed_in": "r²SCAN", "starting_structure": "a calculated one from the Materials Project"}, "values": {"gap_slope_with_pressure_meV_per_GPa": 27.7, "gap_slope_with_log_volume_eV": -4.6, "least_direct_gap_slope_with_log_volume_eV": -4.38, "hydrostatic_bulk_modulus_GPa": 166}, "ground_state": {"method": "r²SCAN", "program": "dft", "energy_above_hull_meV_per_atom": 55, "band_gap_eV": 2.2, "band_gap_with_spin_orbit_eV": 2.21, "magnetic_order": "none"}, "notes_on_the_results": {"notes": ["With 2% less and more volume (steps of 0.02 in ln V), and the shape and atoms relaxed, the pressure changes by +3.49 and −3.15 GPa, which is a bulk modulus of 166 GPa. Each 1% of volume changes a by 0.25% and c by 0.51%.", "The r²SCAN gap changes by +92 meV when squeezed and by −92 meV when stretched, so dE/d ln V is −4.60 eV and dE/dP is 27.7 meV per GPa.", "The least direct gap changes by +88 meV when squeezed and by −88 meV when stretched, so its dE/d ln V is −4.38 eV and its dE/dP is 26.4 meV per GPa.", "The remaining notes are on the crystal's structure and ground state.", "Another structure of this formula, one from the Materials Project in space group R3c, lies 23 meV per atom below the crystal."]}, "run_times": {"this_property": ["r²SCAN relaxation in a fixed cell, 5 runs (10 atoms, 7×7×7 k-mesh): from 11 s (2 steps) to 36 s (8 steps) on 16 vCPUs, summing to 2.1 min.", "r²SCAN single point with band energies, 3 runs (10 atoms, 98 k-points, bands at 52 k-points): 8 s each on 4 vCPUs (Intel Xeon), summing to 24 s.", "Together these used 36 vCPU-minutes."]}}